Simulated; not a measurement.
{"fragment": "SiH3SiHSiH3", "formula": "Si3H7", "covered_by": "CH3CH(CH3)O*, 6 in the cell, or 4.4 a nm²", "face": "C54-TiSi₂(111)", "about": "Part of a network of reactions for the thermal atomic layer deposition of TiSi2 on itself. The slab was cut from the crystal at rev-vdW-DF2's lattice (a = 4.805, b = 8.267, c = 8.541 Å), and is 6.9 Å thick, with its lowest 42% of atoms held and Si outermost. In rev-vdW-DF2 it had the lowest surface energy of 26 endings of 9 low-index faces that aren't polar, each in its smallest cell, at chemical potentials midway between those of the film's equilibria with its two neighbouring solids. In rev-vdW-DF2's tests of this slab with Cl, CO and an adatom, a finer k-mesh than the energies' moved an energy of adsorption by up to 0.01 eV (1.1%), a wider cell (where the site was the same) by 0.006 eV (0.5%), and more held layers by 0.04 eV (3.5%), where the percentages are of those energies' mean size. The film is taken to be this form of the crystal, though it may grow in another, or be amorphous.", "method": "Plane-wave PAW DFT in our DFT code. rev-vdW-DF2 made the structures and vibrations, from starts that learned potentials proposed, and r²SCAN+rVV10, optB88-vdW and RPBE are single points on those structures. optB88-vdW is close kin to rev-vdW-DF2, so their agreement shows little. RPBE has no dispersion, so it binds large fragments too weakly, to the slab and to each other. A star marks what is adsorbed. Energies are electronic, with no zero-point energy unless they say so. PET-MAD ran with D3 dispersion. The slab is Ti24Si48, with its lowest 30 atoms held, in a cell of 1.36 nm² by 25 Å, with a dipole correction. Its k-mesh is 2×2 shifted for structures and 3×3 for energies, which are extrapolated from a Gaussian smearing of 0.2 eV. Each energy had a search for lower electronic states. rev-vdW-DF2's also tested for a magnet, and the other methods have spin only where it found one. In a bond or a structure the slab's atoms are marked (s) and the layer's (l), and z is from the slab's highest atom under the layer alone. Atoms count as bonded within 1.22 times the sum of their covalent radii plus 0.1 Å, and hollows of different stacking aren't told apart. Wavenumbers are with the slab held still, so by the reduced mass the stretch of a bond to one of its atoms is too low, by up to about half where that atom is much the lighter. The layer is held still too, so the stretch of a heavy atom's bond to one of its light atoms can be several times too low. The layer's copies are spectators, and whatever the equation names is added to them. Every structure has that same count, which stay whole on the slab but are arranged anew, and its energy is taken against the layer alone, as its own search arranged it, which needn't be the lowest way. What is added can squeeze the spectators into the rest of a small cell, which can cost more than on a wide face at this coverage. Only a metal atom that is added, bare or in a complex, may bond to spectators, and not if one of its ligands is their like. Any other bond to one counts as another species, and so as another step. Whether such a layer would form, or last at a process's temperature, isn't tested here.", "the_layer_alone_in_rev-vdW-DF2": {"copies_by_their_bonds": {"O to 1 Si": 3, "O to 1 Si and 1 Ti": 3}, "it_rebuilds_the_face": "It moves atoms of the slab by up to about 1.1 Å."}, "known_errors": ["Against 9 binding energies of H, O and small molecules on Ru, Rh and Ir, derived from measurements, the mean absolute error was 0.33 eV (29% of the mean size) in rev-vdW-DF2, 0.49 (43%) in r²SCAN+rVV10, 0.33 (29%) in optB88-vdW and 0.29 (25%) in RPBE. In rev-vdW-DF2, all of them were too strong. RPBE's error is mostly that of NH₃ and two alkanes, which it binds too weakly or not at all. In rev-vdW-DF2, 7 differences between them of over 0.2 eV (0.61 on average) were 25% off, and 100% had the right sign. So rev-vdW-DF2 missed our pass mark (0.2 eV and 25%, with differences under 50% off and 85% right in sign). Trends between faces are barely tested. No measured case had a halogen, a precursor or a large ligand, or was on Mo or a compound.", "That check is of clean faces. Among spectators only two values were checked, water's binding among O on Ru and CO's barrier to burning among O on Rh (with 0.44 of a layer, against the measured 0.5), and the mean absolute error was 0.18 eV (20% of the mean size) in rev-vdW-DF2, 0.33 (37%) in r²SCAN+rVV10, 0.18 (21%) in optB88-vdW and 0.27 (30%) in RPBE. These are too few for a pass.", "A lower arrangement may exist. A fragment that is no step's reactant has seldom had such a start.", "Of 161 random states and tops on covered faces, a search twice as long from another seed found one lower by over 0.1 eV for 29 (18%), by 1.12 eV at most, and only a higher one for 25. It found one for 1 of the 2 that had none.", "In 14 random cases with no spin in the narrower cells, VASP's r²SCAN+rVV10 gave the saddles' heights over their two ends within 0.008 eV of this program's on average (1.0% of their mean size), and 0.04 eV at worst."], "search": "The learned potential PET-MAD relaxed 124 starts, and then 64 changes to the lowest. Some were set aside, as it broke up (15 starts); one of the slab's atoms left its site (15 starts); it bonded to a spectator (8 starts); a spectator rose out of contact with the slab (7 starts); two spectators came within bonding distance (4 starts). Another learned potential relaxed the lowest again. DFT relaxed 5 of the proposed structures.", "reaction": "3 SiH4(g) → SiH3SiHSiH3* + 2.5 H2(g)", "its_energy_eV": {"covered": {"rev-vdW-DF2": 1.13, "r²SCAN+rVV10": 1.15, "optB88-vdW": 1.47, "RPBE": 3.42, "range": "2.29 eV, 128% of their mean size (0.34 eV without RPBE)", "signs": "agree"}, "clean": {"rev-vdW-DF2": -0.74, "r²SCAN+rVV10": -0.67, "optB88-vdW": -0.7, "RPBE": 0.26}}, "rise_from_the_clean_face_eV": {"rev-vdW-DF2": 1.87, "r²SCAN+rVV10": 1.82, "optB88-vdW": 2.17, "RPBE": 3.17, "range": "1.35 eV, 60% of their mean size (0.35 eV without RPBE)", "signs": "agree"}, "in_rev-vdW-DF2": {"bonded": "Si to 1 Ti; H to 1 Ti (×3); Si to 2 Si and 3 Ti; Si to 2 Si and 1 Ti", "bonded_on_the_clean_face": "Si to 1 Si and 1 Ti", "bonds_to_the_slab_Å": {"Si1–Ti(s)": [2.86], "H4–Ti(s)": [1.98], "Si5–Si(s)": [2.53, 2.79], "Si5–Ti(s)": [2.62, 2.88, 3.16], "H6–Ti(s)": [1.95], "Si7–Si(s)": [2.61, 2.87], "Si7–Ti(s)": [2.69], "H8–Ti(s)": [1.82]}, "own_bonds_Å": {"Si1–H2": 1.51, "Si1–H3": 1.49, "Si1–H4": 1.58, "Si1–Si5": 2.34, "Si5–H6": 1.66, "Si5–Si7": 2.43, "Si7–H8": 1.77, "Si7–H9": 1.5, "Si7–H10": 1.51}, "bader_charge_e": -0.87, "bader_charges_e": {"Si1": 1.7, "Si5": 0.2, "Si7": 1.51}, "work_function_eV": {"the_layer_alone": 3.34, "with_it": 3.46}, "wavenumbers_cm-1": "117 152 167 173 189 209 220 351 420 436 464 480 501 565 622 641 694 726 791 922 934 1034 1140 1251 1493 1592 2050 2052 2077 2167", "to_the_nearest_spectators_Å": ["H10–H(l) 2.15", "H9–H(l) 2.21", "Si1–H(l) 2.56"], "structure_Å": "Si1 0.00 0.00 1.19; H2 0.85 1.21 1.47; H3 -0.15 -0.63 2.54; H4 0.94 -1.03 0.44; Si5 -1.98 0.45 0.02; H6 -2.03 2.10 0.24; Si7 -4.04 -0.63 0.72; H8 -5.63 -1.24 0.22; H9 -3.58 -1.86 1.45; H10 -4.64 0.16 1.86; Ti(s) 0.45 -0.91 -1.48; Ti(s) -2.49 -0.15 -2.48; Ti(s) -2.46 2.85 -1.50; Si(s) -0.44 1.41 -1.74; Si(s) -4.44 1.49 -0.75; Ti(s) -5.46 -0.91 -1.56; Si(s) -3.40 -2.45 -1.40; H(l) -4.97 1.99 2.95; H(l) -2.90 -3.96 1.51; H(l) -0.59 1.98 2.71"}, "doubts": ["Some of these results are doubtful; see the notes after them."], "notes_on_the_results": {"doubts": ["SiH3SiHSiH3*, with the layer, moves an atom of the slab by about 1.25 Å, so it doesn't simply lie on the face as that was cut.", "In rev-vdW-DF2 1 of 5 starts of SiH3SiHSiH3* didn't stay as they were. The lowest of those became SiH3SiHSiH2* + H*, 0.45 eV below the given state, which may be short-lived."]}, "run_times": ["a search for a fragment's layers with the learned potential PET-MAD (204 atoms): 7,792 s on 16 vCPUs (AMD EPYC).", "anneals by molecular dynamics, and relaxations with a learned potential, and not DFT (138 atoms): 134 s on one shared H100.", "relaxations with a learned potential, and not DFT, 2 runs (138 to 148 atoms): 2 to 3 s each on one shared H100.", "rev-vdW-DF2 relaxation of a slab in our DFT code, 10 runs (138 to 148 atoms): 148 to 425 s each on 16 vCPUs (AMD EPYC, Intel Xeon).", "rev-vdW-DF2 single point on a slab in our DFT code, with a search for lower electronic states, 4 runs (138 to 148 atoms): 53 to 701 s each on 16 vCPUs (AMD EPYC, Intel Xeon).", "a search for a fragment's poses with the learned potential PET-MAD (82 atoms): 476 s on 16 vCPUs (AMD EPYC).", "a search for a fragment's poses among spectators with the learned potential PET-MAD (148 atoms): 1,807 s on 16 vCPUs (AMD EPYC).", "r²SCAN+rVV10 single point on a slab in our DFT code, with a search for lower electronic states, 2 runs (138 to 148 atoms): 132 to 217 s each on 16 vCPUs (AMD EPYC).", "optB88-vdW single point on a slab in our DFT code, with a search for lower electronic states, 2 runs (138 to 148 atoms): 77 to 88 s each on 16 vCPUs (AMD EPYC, Intel Xeon).", "RPBE single point on a slab in our DFT code, with a search for lower electronic states, 2 runs (138 to 148 atoms): 62 to 122 s each on 16 vCPUs (AMD EPYC, Intel Xeon).", "rev-vdW-DF2 force constants of an adsorbate by finite differences in our DFT code, 2 runs (148 atoms): 545 to 741 s each on 16 vCPUs (Intel Xeon)."]}